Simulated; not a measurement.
{"formula": "K2Be2Si6O15", "space_group": "Cmc2_1", "property": "effective masses", "method": {"name": "r²SCAN without spin–orbit coupling or phonons, as the bare bands' conductivity masses, averaged over each edge's carriers at 300 K", "program": "The DFT code and BoltzTraP2 26.3.1", "known_error": "We have no test on bands as narrow as its holes', whose masses depend strongly on the functional, and whose real carriers often hop as small polarons, while in our tests the electrons' masses of 12 semiconductors were 8% off HSE06's."}, "notes": ["A carrier's mass is the harmonic mean over directions.", "The distance to the next band is the least at one k-point, among the states within 0.1 eV of the edge.", "Coordinates of k are in the reciprocal axes of the conventional cell.", "The remaining notes are on the crystal's structure and ground state.", "The gap in r²SCAN is typically 20 to 30% too narrow, by our tests."], "structure": {"cell": {"a": 7.474, "b": 15.52, "c": 11.454}, "sites": [["K", "4a", 0, 0.0966, 0], ["K", "4a", 0, 0.2423, 0.2774], ["Be", "8b", 0.1532, 0.382, 0.6431], ["Si", "4a", 0, 0.3511, 0.8813], ["Si", "4a", 0, 0.4526, 0.419], ["Si", "8b", 0.2065, 0.0558, 0.7256], ["Si", "8b", 0.2112, 0.2111, 0.5495], ["O", "4a", 0, 0.0746, 0.7657], ["O", "4a", 0, 0.2037, 0.5131], ["O", "4a", 0, 0.3567, 0.7421], ["O", "4a", 0, 0.4025, 0.5406], ["O", "4a", 0, 0.4452, 0.9406], ["O", "8b", 0.1777, 0.425, 0.3449], ["O", "8b", 0.18, 0.3012, 0.9259], ["O", "8b", 0.2276, 0.0378, 0.174], ["O", "8b", 0.2325, 0.2001, 0.1073], ["O", "8b", 0.2359, 0.3681, 0.1353]], "relaxed_in": "r²SCAN", "starting_structure": "a measured one from the Crystallography Open Database"}, "values": {"electron_mass_mₑ": 0.55, "electron_masses_by_direction_mₑ": {"along a": 0.54, "along b": 0.55, "along c": 0.56}, "electron_density_of_states_mass_mₑ": 0.54, "effective_density_of_conduction_states_at_300_K_per_cm3": 1e+19, "conduction_bottom_at": "Γ", "distance_to_the_next_conduction_band_eV": 0.98, "hole_mass_mₑ": 4.6, "hole_masses_by_direction_mₑ": {"along b": 2.5, "along c": 6.1, "along a": 11}, "hole_density_of_states_mass_mₑ": 4.3, "effective_density_of_valence_states_at_300_K_per_cm3": 2.3e+20, "valence_top_at": "zone-boundary point k = (0, 1, 0)", "distance_to_the_next_valence_band_eV": 0.0}, "ground_state": {"method": "r²SCAN", "program": "dft", "energy_above_hull_meV_per_atom": 0, "magnetic_order": "none"}, "run_times": {"this_property": ["r²SCAN single point with band energies, 5 runs (50 atoms, 18 k-points): from 28 s (bands at 26 k-points) to 2.7 min (bands at 320 k-points) on 16 vCPUs (AMD EPYC), summing to 7.6 min.", "BoltzTraP2, band interpolation and Boltzmann transport (50 atoms, 10 bands, 165 irreducible k-points): 3 s on 4 vCPUs (AMD EPYC).", "Together these used 2.0 vCPU-hours."]}}